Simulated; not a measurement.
{"formula": "C18H20N4O8", "space_group": "P-1", "property": "Bader charges", "method": {"name": "r²SCAN+rVV10, with Bader's analysis of the density", "program": "our DFT code", "known_error": "In our tests on over 100 crystals, our DFT code's and VASP's mean charges of an element differed by 0.01 e in the median, and by about 0.3 e at most, in perchlorates, where our DFT code's match a calculation with all the electrons."}, "notes": ["Sites are numbered by element in the order of the structure's list, and are given only where an element's atoms differ by 0.05 e or more.", "A Bader charge is not an oxidation state: in a salt it's usually smaller, and in an alloy it also counts how the atoms share the space.", "Our own script averages the atoms' charges, and gives any maximum of the density on a bond between two like atoms of a non-metal or metalloid to those atoms.", "The remaining notes are on the crystal's structure and ground state.", "In a crystal of molecules, the gap in r²SCAN+rVV10 was typically 35 to 45% narrower than by G₀W₀ in our tests."], "structure": {"cell": {"a": 3.592, "b": 9.608, "c": 13.049, "alpha": 93.01, "beta": 91.54, "gamma": 90.35}, "sites": [["C", "2i", -0.012, 0.1907, 0.2275], ["C", "2i", 0.0778, 0.0556, 0.1889], ["C", "2i", 0.1334, 0.0363, 0.6566], ["C", "2i", 0.1578, 0.792, 0.677], ["C", "2i", 0.2161, 0.9064, 0.6161], ["C", "2i", 0.3107, 0.5804, 0.3782], ["C", "2i", 0.3263, 0.668, 0.0715], ["C", "2i", 0.3936, 0.4813, 0.4589], ["C", "2i", 0.4399, 0.5215, 0.046], ["H", "2i", 0.0345, 0.2776, 0.1798], ["H", "2i", 0.0671, 0.8476, 0.2181], ["H", "2i", 0.1745, 0.1318, 0.6181], ["H", "2i", 0.2279, 0.6878, 0.6488], ["H", "2i", 0.1554, 0.5891, 0.2353], ["H", "2i", 0.2756, 0.9302, 0.0694], ["H", "2i", 0.3262, 0.8923, 0.5399], ["H", "2i", 0.2849, 0.3758, 0.4488], ["H", "2i", 0.2953, 0.1124, 0.0565], ["H", "2i", 0.4177, 0.4477, 0.1059], ["O", "2i", 0.163, 0.6901, 0.1568], ["O", "2i", 0.166, 0.5184, 0.2938], ["O", "2i", 0.3744, 0.7054, 0.3899], ["O", "2i", 0.3856, 0.7611, 0.0107], ["N", "2i", 0.0055, 0.9471, 0.2482], ["N", "2i", 0.2314, 0.0301, 0.0987]], "relaxed_in": "r²SCAN+rVV10", "starting_structure": "a measured one from the Crystallography Open Database"}, "values": {"mean_charges_e": {"C": 0.55, "H": 0.28, "O": -1.26, "N": -1.36}, "charges_of_unlike_sites_e": {"C1": 0.02, "C2": 1.12, "C3": 0.44, "C4": -0.03, "C5": 0.01, "C6": 1.7, "C7": 1.73, "C8": -0.05, "C9": -0.04, "H1": 0.1, "H2": 0.55, "H3": 0.16, "H4": 0.08, "H5": 0.66, "H6": 0.52, "H7": 0.09, "H8": 0.1, "H9": 0.5, "H10": 0.08}, "mean_basin_volumes_Å3": {"C": 8.9, "H": 4.5, "O": 17.5, "N": 14.5}}, "ground_state": {"method": "r²SCAN+rVV10", "program": "our DFT code", "energy_above_hull_meV_per_atom": 185, "magnetic_order": "none"}, "notes_on_the_results": {"notes": ["The remaining notes are on the crystal's structure and ground state.", "Its volume ends 8% smaller than in the measured structure from which it began. The calculation leaves out thermal and zero-point expansion."]}, "run_times": {"this_property": ["Our DFT code, r²SCAN+rVV10 single point with Bader charges (50 atoms, 96 k-points): 40 s on 16 vCPUs (Intel Xeon)."]}}